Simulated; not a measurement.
{"material": "amorphous In₁₉Te₈₁", "nominal_atomic_percent": {"In": 19.0, "Te": 81.0}, "how_its_cells_were_made": "A learned potential (a NEP) cooled 6 melts of about 100 atoms (starting temperature 1200 K) at 0.7 K/ps, under 0.3 GPa, and another, PET-MAD, annealed them. VASP, in r²SCAN+rVV10 without spin, then relaxed each glass's atoms and volume at 0 K. The melts were cooled under a load, which was chosen to bring six trial glasses near their measured densities. So fast a quench leaves more disorder than a real glass has, and the composition may really crystallise or unmix.", "cell": "Number 4 of 6. One cell's values scatter about the glass's.", "atoms_in_the_cell": {"In": 18, "Te": 79}, "structure": {"method": "A learned potential's quench, last relaxed in r²SCAN+rVV10 by our DFT code.", "cubic_cell_side_angstrom": 15.211, "positions_angstrom": {"In": [[4.37, 12.73, 15.15], [3.58, 8.48, 14.58], [5.7, 5.9, 1.69], [4.3, 10.4, 6.06], [13.05, 6.62, 8.93], [8.56, 2.61, 2.8], [8.14, 0.25, 6.4], [7.67, 1.84, 10.85], [5.7, 1.31, 0.09], [6.07, 13.94, 9.0], [13.49, 11.62, 11.66], [13.95, 2.75, 14.71], [3.59, 14.17, 5.84], [2.15, 11.43, 3.02], [10.84, 8.35, 3.96], [2.38, 4.42, 15.03], [0.51, 4.22, 6.87], [0.25, 1.6, 9.8]], "Te": [[13.88, 14.56, 1.71], [0.97, 2.43, 1.36], [6.67, 11.44, 7.83], [2.77, 6.69, 1.4], [6.32, 8.9, 14.18], [15.04, 9.95, 9.96], [4.52, 14.68, 11.19], [7.65, 4.01, 7.52], [13.62, 12.39, 15.11], [14.31, 5.52, 13.83], [9.36, 2.67, 5.67], [1.68, 4.38, 12.26], [11.45, 12.08, 1.9], [6.96, 12.63, 0.95], [5.19, 4.06, 14.75], [2.89, 12.22, 7.87], [13.34, 6.96, 4.37], [0.85, 1.67, 12.55], [2.17, 2.13, 7.84], [8.74, 14.94, 9.22], [9.64, 9.94, 1.95], [10.2, 8.34, 6.8], [8.33, 4.12, 13.61], [11.07, 1.28, 2.59], [8.12, 13.11, 13.73], [14.85, 9.51, 6.21], [0.21, 12.24, 7.0], [12.48, 0.18, 11.5], [4.91, 6.6, 6.37], [12.49, 9.44, 8.34], [2.24, 10.87, 0.24], [3.28, 0.05, 14.88], [12.63, 13.06, 5.54], [11.16, 12.98, 11.2], [1.17, 14.1, 2.86], [1.28, 0.49, 5.48], [13.44, 3.02, 5.65], [12.75, 9.66, 13.62], [5.68, 6.75, 11.73], [0.59, 6.34, 8.66], [14.18, 8.23, 1.91], [4.69, 12.48, 3.89], [5.15, 5.0, 9.55], [10.28, 12.2, 6.7], [6.31, 8.61, 5.03], [3.74, 8.39, 8.32], [9.21, 9.94, 10.98], [8.56, 13.22, 4.8], [14.71, 4.32, 3.02], [8.05, 0.84, 13.66], [2.0, 5.01, 4.59], [6.01, 9.31, 9.67], [2.0, 9.12, 4.56], [9.87, 9.7, 13.64], [11.67, 1.13, 14.04], [8.69, 5.12, 1.39], [2.82, 7.44, 12.03], [2.32, 11.34, 11.77], [11.46, 5.8, 6.72], [6.25, 8.69, 1.9], [11.58, 6.66, 11.46], [9.09, 7.13, 10.39], [4.98, 2.58, 10.92], [6.34, 0.94, 2.8], [13.32, 3.49, 9.96], [0.42, 13.2, 12.68], [10.91, 3.84, 12.79], [9.02, 6.16, 4.03], [13.2, 10.89, 3.87], [9.33, 3.87, 9.75], [15.13, 8.23, 12.21], [13.81, 14.84, 8.54], [4.97, 12.16, 12.36], [5.41, 0.71, 7.03], [6.01, 4.66, 4.22], [12.41, 6.71, 0.41], [12.08, 3.79, 1.72], [12.17, 1.89, 8.03], [3.85, 2.93, 3.89]]}}, "density": {"method": "The volume that VASP's r²SCAN+rVV10 gave after the learned potential's quench.", "known_error": "It was about 4% under the measured density in 32 chalcogenide glasses and films.", "g_per_cm3": 5.73}, "thermal_conductivity": {"method": "Calculated by the harmonic theory of Allen and Feldman, in r²SCAN+rVV10 without spin, by our plane-wave PAW DFT code. That relaxed the cell's atoms again at its volume, to 0.003 eV/Å, and found its force constants by perturbation theory, at 300 eV and Γ. They were interpolated to 4×4×4 wavevectors. The long-ranged forces of the Born charges are left out in this cell, where the filled and empty levels at that k-point, which may be a defect's, lie within 0.5 eV, and the levels there are smeared by 0.05 eV. A mode's diffusivity sums its couplings to the others by the heat flux, and we gave that sum's delta function a Gaussian's standard deviation of 0.27 meV, which is four spacings of the lower half of the modes. The modes have Bose–Einstein statistics, and the structure is frozen at every temperature. Anharmonicity, the long free paths of sound waves, any electrons' heat and a film's interfaces are left out.", "known_error": "It usually reads low, and it failed its check on changes. For about 35 chalcogenide glasses and films at room temperature, it gave a median of about 0.75 of the measured value, and 0.6 to 1.15 for eight in ten. Most bulk selenides read about 0.7, as did Ge₂Sb₂Te₅, the best-measured film, while one laboratory's films and two Te-rich glasses mostly read high. It followed the changes among bulk Ge–Ga–Se glasses, but among like tellurides it did worse than assuming none. Other temperatures are unchecked, and many such glasses soften or crystallise below 600 K.", "cautions": ["Some of these results are doubtful; see the notes after them."], "at_300_k_w_per_m_k": 0.136, "along_x_y_and_z_at_300_k_w_per_m_k": [0.13, 0.139, 0.138], "by_temperature_w_per_m_k": {"100 K": 0.128, "150 K": 0.133, "200 K": 0.134, "250 K": 0.135, "300 K": 0.136, "400 K": 0.136, "500 K": 0.136, "600 K": 0.137}, "notes_on_the_results": {"cautions": ["In this cell, some interpolated modes away from Γ are imaginary, and are left out."]}}, "run_times": ["r²SCAN+rVV10 relaxation, perturbation theory and Allen–Feldman sums in our DFT code (97 atoms): 3,938 s on 16 vCPUs (AMD EPYC)."]}